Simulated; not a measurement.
{"formula": "HgGaAlSe4", "space_group": "I-4", "property": "Bader charges", "method": {"name": "r²SCAN+rVV10, with Bader's analysis of the density", "program": "our DFT code", "known_error": "In our tests on over 100 crystals, our DFT code's and VASP's mean charges of an element differed by 0.01 e in the median, and by about 0.3 e at most, in perchlorates, where our DFT code's match a calculation with all the electrons."}, "notes": ["A Bader charge is not an oxidation state: in a salt it's usually smaller, and in an alloy it also counts how the atoms share the space.", "Our own script averages the atoms' charges, and gives any maximum of the density on a bond between two like atoms of a non-metal or metalloid to those atoms.", "The values leave out spin–orbit coupling.", "The remaining notes are on the crystal's structure and ground state.", "The gap in r²SCAN+rVV10 is typically 20 to 30% too narrow, by our tests.", "With spin–orbit coupling a gap in r²SCAN+rVV10 is usually too narrow, so it needn't be nearer the real one than the gap without."], "structure": {"cell": {"a": 5.765, "c": 10.738}, "sites": [["Hg", "2a", 0, 0, 0], ["Ga", "2b", 0, 0, 0.5], ["Al", "2c", 0, 0.5, 0.25], ["Se", "8g", 0.2248, 0.2373, 0.6404]], "relaxed_in": "r²SCAN+rVV10", "starting_structure": "a calculated one, made by putting other elements into a structure from the Materials Project or the Crystallography Open Database and relaxing it with the learned potential PET-OMat"}, "values": {"mean_charges_e": {"Hg": 0.43, "Ga": 1.08, "Al": 2.21, "Se": -0.93}, "mean_basin_volumes_Å3": {"Hg": 25.7, "Ga": 14.6, "Al": 6.4, "Se": 32.9}}, "ground_state": {"method": "r²SCAN+rVV10", "program": "our DFT code", "energy_above_hull_meV_per_atom": 1, "magnetic_order": "none"}, "run_times": {"this_property": ["Our DFT code, r²SCAN+rVV10 single point with Bader charges (7 atoms, 245 k-points): 48 s on 4 vCPUs (Intel Xeon)."]}}